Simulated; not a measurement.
{"formula": "ZrZn3", "space_group": "Pmmn", "property": "electric field gradients and quadrupole couplings", "method": {"name": "r²SCAN", "program": "dft", "known_error": "In our tests on 74 crystals, 83 quadrupole couplings of various elements lay typically 10% from the measured ones, and within 25% four times in five, though small ones can be far off."}, "notes": ["The gradients are for atoms at rest. Vzz is the tensor's principal value of largest size. A coupling is the size of eQVzz/h, for the isotope's tabulated quadrupole moment Q (Stone, IAEA, INDC(NDS)-0833, 2021). A site's number counts its element's sites in the structure's order."], "caution": "Some of these results are doubtful; see the notes after them.", "values": {"sites": {"Zr": {"Vzz_1e21_V_per_m2": -3.71, "asymmetry": 0.46, "isotope": "91Zr", "quadrupole_coupling_size_MHz": 15.8, "highest_NQR_line_MHz": 4.55}, "Zn1": {"Vzz_1e21_V_per_m2": -3.65, "asymmetry": 0.76, "Vzz_axis": "along b", "isotope": "67Zn", "quadrupole_coupling_size_MHz": 10.8, "highest_NQR_line_MHz": 2.97}, "Zn2": {"Vzz_1e21_V_per_m2": 2.91, "asymmetry": 0.23, "Vzz_axis": "towards a neighbouring Zn", "isotope": "67Zn", "quadrupole_coupling_size_MHz": 8.58, "highest_NQR_line_MHz": 2.55}}}, "structure": {"origin_choice": 2, "cell": {"a": 4.095, "b": 5.525, "c": 5.732}, "sites": [["Zr", "2a", 0.25, 0.25, 0.097], ["Zn", "2b", 0.25, 0.75, 0.2488], ["Zn", "4e", 0.25, 0.5032, 0.638]], "relaxed_in": "r²SCAN", "starting_structure": "a calculated one from the Alexandria database"}, "ground_state": {"method": "r²SCAN", "program": "dft", "energy_above_hull_meV_per_atom": 19, "magnetic_order": "none"}, "notes_on_the_results": {"notes": ["At Zr, a coarser mesh of k-points may change the gradient by up to a quarter, or by 0.04 × 10²¹ V/m² where it is small.", "The remaining notes are on the crystal's structure and ground state.", "The crystal lies 19 meV per atom above another structure of this formula, one from the Materials Project in space group P6_3/mmc."]}, "run_times": {"this_property": ["r²SCAN single point with electric field gradients, 2 runs (8 atoms): 17 s (1,408 k-points) and 41 s (3,080 k-points) on 16 vCPUs (Intel Xeon)."]}}